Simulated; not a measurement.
{"formula": "V5CoRu6", "space_group": "Cmmm", "property": "Bader charges", "method": {"name": "r²SCAN, with Bader's analysis of the density", "program": "our DFT code", "known_error": "In our tests on over 100 crystals, our DFT code's and VASP's mean charges of an element differed by 0.01 e in the median, and by about 0.3 e at most, in perchlorates, where our DFT code's match a calculation with all the electrons."}, "notes": ["A Bader charge is not an oxidation state: in a salt it's usually smaller, and in an alloy it also counts how the atoms share the space.", "Our own script averages the atoms' charges, and gives any maximum of the density on a bond between two like atoms of a non-metal or metalloid to those atoms.", "Electrons between the atoms, as in an electride, count as an atom's unless the density has a maximum there.", "The remaining notes are on the crystal's structure and ground state.", "r²SCAN puts the magnetic metals Cr, Fe and Co too low in energy beside many of their compounds, so one that has been made can seem unstable, most of all where that element is among its competing phases.", "r²SCAN can give a metal moments that are too large, or that the real one lacks, and can choose the wrong order."], "structure": {"cell": {"a": 4.227, "b": 12.644, "c": 5.96}, "sites": [["V", "2a", 0, 0, 0], ["V", "4i", 0, 0.3332, 0], ["V", "4j", 0, 0.3402, 0.5], ["Co", "2d", 0, 0, 0.5], ["Ru", "4l", 0, 0.5, 0.2469], ["Ru", "8n", 0, 0.1702, 0.2515]], "relaxed_in": "r²SCAN", "starting_structure": "a calculated one from the Alexandria database"}, "values": {"mean_charges_e": {"V": 1.14, "Co": 0.18, "Ru": -0.98}, "mean_basin_volumes_Å3": {"V": 9.2, "Co": 10.8, "Ru": 17.1}}, "ground_state": {"method": "r²SCAN", "program": "our DFT code", "energy_above_hull_meV_per_atom": 29, "magnetic_order": "ferrimagnetic"}, "run_times": {"this_property": ["Our DFT code, r²SCAN single point with Bader charges (12 atoms, 540 k-points, spin-polarised): 31 s on 16 vCPUs (AMD EPYC)."]}}